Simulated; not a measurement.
{"formula": "K3Ac3PuSe8", "space_group": "R-3m", "property": "Bader charges", "method": {"name": "r²SCAN+rVV10, with Bader's analysis of the density", "program": "our DFT code", "known_error": "In our tests on over 100 crystals, our DFT code's and VASP's mean charges of an element differed by 0.01 e in the median, and by about 0.3 e at most, in perchlorates, where our DFT code's match a calculation with all the electrons."}, "notes": ["Sites are numbered by element in the order of the structure's list, and are given only where an element's atoms differ by 0.05 e or more.", "A Bader charge is not an oxidation state: in a salt it's usually smaller, and in an alloy it also counts how the atoms share the space.", "Our own script averages the atoms' charges, and gives any maximum of the density on a bond between two like atoms of a non-metal or metalloid to those atoms.", "The values leave out spin–orbit coupling.", "The remaining notes are on the crystal's structure and ground state.", "A partly filled 5f shell has several states in r²SCAN, and a calculation can end in one that is up to 0.1 eV per atom above the lowest, with another gap and another ranking of the magnetic orders.", "r²SCAN puts the filled 5f levels of plutonium too high and the empty ones too low, so the real gap may be much wider than r²SCAN's.", "r²SCAN+rVV10 can choose the wrong magnetic order, or give one to a crystal that really has none."], "caution": "The crystal's structure or ground state is in some doubt; see the notes after the results.", "values": {"mean_charges_e": {"K": 0.81, "Ac": 2.01, "Pu": 1.86, "Se": -1.29}, "charges_of_unlike_sites_e": {"Se1": -1.39, "Se2": -1.26}, "mean_basin_volumes_Å3": {"K": 22.4, "Ac": 26.3, "Pu": 20.4, "Se": 42.8}}, "structure": {"cell": {"a": 8.963, "c": 22.76}, "sites": [["K", "9d", 0.5, 0, 0.5], ["Ac", "9e", 0.5, 0, 0], ["Pu", "3a", 0, 0, 0], ["Se", "6c", 0, 0, 0.2586], ["Se", "18h", 0.1541, 0.8459, 0.069]], "relaxed_in": "r²SCAN+rVV10", "starting_structure": "a calculated one from the Alexandria database"}, "ground_state": {"method": "r²SCAN+rVV10", "program": "our DFT code", "energy_above_hull_meV_per_atom": 61, "magnetic_order": "antiferromagnetic", "kind_of_order_is_decided_in_this_method": false}, "notes_on_the_results": {"notes": ["The basins leave out 4% of the cell, where the density is under 0.001 electrons per bohr³.", "The remaining notes are on the crystal's structure and ground state.", "The ground state's moments on plutonium are the spins alone, without the orbital moments that spin–orbit coupling brings. The real moments on plutonium, and their order, may be quite different, or they may vanish.", "The magnetic order is undecided, since the lowest states are too close to rank with confidence.", "The gap depends on the order: in r²SCAN+rVV10 and on the same k-points, another state, with a net moment of 4.0 μB per formula unit, has a gap that is 0.10 eV narrower."]}, "run_times": {"this_property": ["Our DFT code, r²SCAN+rVV10 single point with Bader charges (30 atoms, 48 k-points, spin-polarised): 5.7 min on 16 vCPUs (Intel Xeon)."]}}